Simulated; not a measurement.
{"formula": "CuO", "space_group": "P4_2/mmc", "property": "relaxed structure and ground state", "method": {"name": "PBE+D3", "program": "dft", "in_general": "The crystal is relaxed with density functional theory in a plane-wave PAW code, using PBE+D3, with spin. That is PBE, a GGA functional, with the D3(BJ) correction for dispersion forces. DFT starts from a learned potential's guess (PET-MAD or PET-OMat) where that lies near the starting structure, and from the starting structure too where the guess goes far. A few collinear magnetic orders are tried wherever a moment survives, and the relaxation keeps the starting symmetry unless such an order lowers it. All this is at 0 K, for perfectly ordered crystals, without zero-point energy, spin–orbit coupling or a Hubbard U."}, "values": {"volume_Å3_per_atom": 10.9, "density_g_per_cm3": 6.06, "formation_energy_eV_per_atom": -0.531, "band_gap_eV": 0.0, "magnetic_order": "none"}, "structure": {"cell": {"a": 2.911, "c": 5.143}, "sites": [["Cu", "2c", 0, 0.5, 0], ["O", "2e", 0, 0, 0.25]], "relaxed_in": "PBE+D3", "starting_structure": "a measured one from the Crystallography Open Database", "before_relaxation": {"space_group": "C2/c", "cell": {"a": 4.684, "b": 3.423, "c": 5.129, "beta": 99.54}, "sites": [["Cu", "4c", 0.25, 0.25, 0], ["O", "4e", 0, 0.0816, 0.25]]}}, "measured": ["The calculation began from the structure of COD 7212242 (Volanti et al., CrystEngComm, 2010, doi:10.1039/b922978g)."], "notes_on_the_results": {"notes": ["Relaxed CuO: space group P4_2/mmc, 4 atoms in the primitive cell, 10.90 Å³ per atom, 6.06 g/cm³", "The crystal began in space group C2/c with 4 atoms in the primitive cell, and ended within 0.03 Å of this higher symmetry.", "Neighbours: Cu has 4 O at 1.94 Å and 4 Cu at 2.91 Å [CuO₄ square, angles 83 to 97°]. O has 4 Cu at 1.94 Å.", "DFT ends in this structure both from the starting structure and from a learned potential's guess.", "Formation energy: −0.531 eV per atom, from fcc Cu (space group Fm-3m) and O₂ molecules.", "Magnetism: no moments.", "This is the lowest state found from seven collinear starts. On the structure relaxed from parallel spins, rougher runs with fewer k-points give the states these energies in meV per Cu: parallel, −0.4; no moments, 0. With each relaxed and with the full k-points, none of them keeps its moments.", "Band gap (PBE+D3): none, so it is a metal. The density of states at the Fermi level, averaged over about 0.1 eV, is 0.55 per eV per atom."]}, "run_times": {"this_calculation": ["PBE+D3 single point, 18 runs: from 5 s (4 atoms, 392 k-points, light settings) to 15 s (8 atoms, 216 k-points, spin-polarised, light settings) on 4 vCPUs (AMD EPYC), summing to 2.5 min.", "PBE+D3 relaxation, 3 runs (4 atoms): from 6 s (324 k-points, 2 steps) to 17 s (980 k-points, 8 steps) on 4 vCPUs (AMD EPYC), summing to 34 s.", "PBE+D3 relaxation, 4 runs (4 atoms): from 7 s (810 k-points, spin-polarised, 8 steps) to 12 s (4,608 k-points, 5 steps) on 16 vCPUs (AMD EPYC), summing to 34 s.", "PBE+D3 single point with band energies (4 atoms, 980 k-points, bands at 1,165 k-points): 13 s on 4 vCPUs (AMD EPYC).", "s-dftd3, D3 dispersion energies at several volumes (4 atoms): 1 s on 4 vCPUs (Intel Xeon).", "Together these used 22 vCPU-minutes."]}}